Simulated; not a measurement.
{"formula": "ZrCo2B2", "space_group": "P2_1/m", "property": "electric field gradients and quadrupole couplings", "method": {"name": "r²SCAN", "program": "dft", "known_error": "In our tests on 74 crystals, 83 quadrupole couplings of various elements lay typically 10% from the measured ones, and within 25% four times in five, though small ones can be far off."}, "notes": ["The gradients are for atoms at rest. Vzz is the tensor's principal value of largest size. A coupling is the size of eQVzz/h, for the isotope's tabulated quadrupole moment Q (Stone, IAEA, INDC(NDS)-0833, 2021). A site's number counts its element's sites in the structure's order.", "The remaining notes are on the crystal's structure and ground state.", "r²SCAN puts the magnetic metals Cr, Fe and Co too low in energy beside many of their compounds, so one that has been made can seem unstable, most of all where that element is among its competing phases."], "caution": "Some of these results are doubtful; see the notes after them.", "values": {"sites": {"Zr": {"Vzz_1e21_V_per_m2": 3.53, "asymmetry": 0.8, "isotope": "91Zr", "quadrupole_coupling_size_MHz": 15.0, "highest_NQR_line_MHz": 4.11}, "Co1": {"Vzz_1e21_V_per_m2": -3.33, "asymmetry": 0.97, "isotope": "59Co", "quadrupole_coupling_size_MHz": 33.9, "highest_NQR_line_MHz": 6.52}, "Co2": {"Vzz_1e21_V_per_m2": 2.95, "asymmetry": 0.62, "isotope": "59Co", "quadrupole_coupling_size_MHz": 30.0, "highest_NQR_line_MHz": 6.17}, "B1": {"Vzz_1e21_V_per_m2": 0.35, "asymmetry": 0.44, "Vzz_axis": "at 84° to its shortest bond (to Co)", "isotope": "11B", "quadrupole_coupling_size_MHz": 0.348, "highest_NQR_line_MHz": 0.179}, "B2": {"Vzz_1e21_V_per_m2": -0.78, "asymmetry": 0.44, "Vzz_axis": "towards a neighbouring Co", "isotope": "11B", "quadrupole_coupling_size_MHz": 0.763, "highest_NQR_line_MHz": 0.393}}}, "structure": {"cell": {"a": 3.695, "b": 3.366, "c": 8.305, "beta": 94.26}, "sites": [["Zr", "2e", 0.2175, 0.25, 0.2507], ["Co", "2e", 0.335, 0.25, 0.9046], ["Co", "2e", 0.7498, 0.25, 0.4969], ["B", "2e", 0.273, 0.25, 0.6385], ["B", "2e", 0.8495, 0.25, 0.9871]], "relaxed_in": "r²SCAN", "starting_structure": "a calculated one from the Alexandria database"}, "ground_state": {"method": "r²SCAN", "program": "dft", "energy_above_hull_meV_per_atom": 120, "magnetic_order": "none"}, "notes_on_the_results": {"notes": ["By Löwdin's projections, B1's p orbital along the axis of Vzz holds 0.92 electrons, and the two across it 0.95 each on average; B2's p orbital along the axis of Vzz holds 0.96 electrons, and the two across it 0.87 each on average. These counts move charge from anions to cations, so they compare only between sites with like neighbours, and to about 0.03 electron. In our tests an imbalance of under 0.2 electron followed the gradient poorly.", "At Zr, Co1 and Co2, a coarser mesh of k-points may change the gradient by up to a quarter, or by 0.04 × 10²¹ V/m² where it is small.", "Where the asymmetry is near 1, Vzz's sign and axis say little.", "The remaining notes are on the crystal's structure and ground state.", "Another structure of this formula, one from OQMD in space group I4/mmm, lies 95 meV per atom below the crystal."]}, "run_times": {"this_property": ["r²SCAN single point with electric field gradients, 2 runs (10 atoms): 24 s (1,872 k-points) and 1.9 min (3,840 k-points) on 16 vCPUs (Intel Xeon).", "r²SCAN single point (10 atoms, 840 k-points): 16 s on 16 vCPUs (Intel Xeon).", "Together these used 40 vCPU-minutes."]}}